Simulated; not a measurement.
{"material": "amorphous Ta₀.₈La₀.₂O₁.₉₇N₀.₂₂ on monolayer WSe₂", "family": "amorphous insulators on monolayer channels", "design": {"channel": "WSe2", "host": "Ta", "guest": "La", "share": 0.2, "nitrogen": 0.1}, "what": "band alignment of amorphous Ta₀.₈La₀.₂O₁.₉₇N₀.₂₂ and monolayer WSe₂, as the mean of 16 stacks", "method": "A stack is periodic, with one perfect trigonal prismatic sheet of 12 formula units between the two faces of a film of the insulator. The film was melted and quenched alone by the learned potential PET-MAD, with every mass set to 25 u, and four hydrogens on each face, which extra anions balance (two H₂O in an oxide). Restraints kept it within 21 Å, the anions apart, and each hydrogen on an anion near its face. That potential, with D3's dispersion, laid the sheet on the film and set the stack's height. Then r²SCAN+rVV10 relaxed its atoms for up to about eight steps at Γ, and r²SCAN at one other k-point lined up the sheet and the film's middle by the potentials at their atoms. The insulator's edges are medians over 6 cells of the glass alone, which PET-MAD quenched and r²SCAN relaxed. They are from PBE0 with 1/ε∞ of exact exchange, in one snapshot of PET-MAD's zero-point and 300 K vibrations. The sheet is cut from the 2H crystal, as r²SCAN+rVV10 relaxes that. Its edges are the free sheet's in HSE06, each moved as spin–orbit coupling moves r²SCAN's. The code is our DFT code, but for the crystal, the spin–orbit shifts and the glass's ε∞, which are VASP's. The optical permittivity is from r²SCAN in VASP.", "check_against_measurements": {"summary": "This method failed its check, against 20 barriers for holes by photoemission on MoS₂ and WS₂ of one or more layers. A change of insulator was 1.31 eV off (root mean square), where 0.5 was allowed and predicting no change gives 1.28. The values were 1.0 eV off, and the worst, one each of TiO₂ and ZnO, 2.5 eV. Three changes of channel on silica were 0.95 eV off, against 0.57. Six conduction edges by internal photoemission were from 0.4 eV too low to 1.4 eV too high. These figures are from before hydrogen was tethered to the anions in the melt. The channel's gap, which the barrier for electrons subtracts, is unchecked, as are the density, the permittivity and the bonds.", "properties": {}}, "caveats": ["The barriers rest on the dipoles of the film's faces, which the potential and the assumed amount of hydrogen set, and the standard errors leave that out. The potential feels no long-range field, and nothing keeps a film unpolarised. So a stack's barriers are for the film's middle, between faces whose own can differ by 2 eV. An insulator that is grown on a sheet may meet it quite differently, and its screening of the sheet's gap isn't included.", "A stack has a gap if r²SCAN gives it over 0.3 eV at its one k-point. The others are averaged in, and the mean is unsound if they are the majority.", "By our own rule, a cell is partly crystallised if its cations' strongest Bragg peak is over half a perfect crystal's. Glassy ones have 0.15 to 0.4 of it, and some lie between.", "The hybrid's gaps of these glasses can miss those of real films by about 2 eV either way. Silica's is 9.9 eV against a measured 8.9 (Afanas'ev and Stesmans, 2000).", "The quick quench leaves defects in some films, such as molecules of water, or silicon with under four anions."], "percent_of_stacks_with_a_gap": 100.0, "channel_gap_ev": 1.763, "values": {"electron_barrier_ev": 0.647, "hole_barrier_ev": 2.483, "insulator_gap_ev": 4.893, "density_g_cm3": 7.206, "optical_permittivity": 4.262}, "standard_errors_of_sampling": {"electron_barrier_ev": 0.074, "hole_barrier_ev": 0.071, "insulator_gap_ev": 0.053, "density_g_cm3": 0.067, "optical_permittivity": 0.042}, "standard_deviation_between_stacks_ev": 0.258, "with_the_glass_edges_from": {"r2scan": {"electron_barrier_ev": 0.094, "hole_barrier_ev": 1.835}, "hse06": {"electron_barrier_ev": 0.481, "hole_barrier_ev": 2.399}, "dielectric_dependent_pbe0_at_rest": {"electron_barrier_ev": 0.809, "hole_barrier_ev": 2.707}}, "partly_crystallised_but_counted_with_the_rest": {"stacks": "0 of 16", "cells_of_the_glass": "0 of 6"}, "estimate_for_four_sheets": {"how": "No such stack was calculated. Four free sheets' edges are placed by the potentials at their outermost sheet's atoms, in the monolayer's line-up. They are from a 6×6 k-mesh, which can widen the gap by about 0.1 eV.", "electron_barrier_ev": 0.763, "hole_barrier_ev": 2.54, "channel_gap_ev": 1.59}, "definitions": "The barrier for holes is the channel's valence edge less the insulator's, and that for electrons is the insulator's conduction edge less the channel's. By our own rule, the glass's valence edge passes over one filled level for every 20 anions, which in oxides usually puts it 0.2 to 0.7 eV under the highest, and with nitrogen can put it further. Its conduction edge passes over up to as many empty levels that are spread over fewer than ten atoms.", "run_times": ["r²SCAN and HSE06 on the channel in our DFT code, 2 runs (3 to 12 atoms): 24 to 45 s each on 16 vCPUs (AMD EPYC, Intel Xeon).", "melt, quench and vibrations of the glass with PET-MAD, 6 runs (96 atoms): 2,032 to 2,554 s each on 4 vCPUs (AMD EPYC).", "r²SCAN relaxation of the glass in our DFT code, 6 runs (96 atoms): 201 to 747 s each on 16 vCPUs (AMD EPYC, Intel Xeon).", "levels of the glass in our DFT code, once with HSE06 and twice with dielectric-dependent PBE0, 6 runs (96 atoms): 239 to 379 s each on 16 vCPUs (AMD EPYC, Intel Xeon).", "melt and quench of the film with PET-MAD, 16 runs (127 atoms): 1,803 to 2,802 s each on 4 vCPUs (AMD EPYC).", "relaxation of the sheet on the film with PET-MAD and D3, 16 runs (163 atoms): 360 to 1,049 s each on 4 vCPUs (AMD EPYC).", "r²SCAN+rVV10 relaxation of the stack in our DFT code, 16 runs (163 atoms): 88 to 225 s each on 16 vCPUs (AMD EPYC, Intel Xeon)."]}